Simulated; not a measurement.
{"formula": "MgBeTe2", "space_group": "I-42d", "property": "electronic permittivity and Born charges", "method": {"name": "HSE06 perturbation theory, with the ions held, on the structure from r²SCAN+rVV10", "program": "dft", "known_error": "In our tests of HSE06 on 19 crystals without moments, the electronic permittivity was typically 2% from the measured one, and at worst 35% too low."}, "notes": ["The indices and the reflectance, at normal incidence, hold well below the gap and above the vibrations, and the polarisability is by Clausius and Mossotti's relation. A single permittivity is a mean over directions, and the single index and the reflectance follow from the mean electronic permittivity. The principal indices are listed lowest first, and the birefringence is their spread.", "Tensors have x along a and y in the plane of a and b, and a Born tensor is that of the atom at its site's listed position, with a row for each direction of the field.", "The structure's stability wasn't tested in HSE06.", "The values leave out spin–orbit coupling.", "The remaining notes are on the crystal's structure and ground state.", "The gap in r²SCAN+rVV10 is typically 20 to 30% too narrow, by our tests.", "With spin–orbit coupling a gap in r²SCAN+rVV10 is usually too narrow, so it needn't be nearer the real one than the gap without."], "values": {"electronic_permittivity": 5.94, "refractive_index": 2.44, "principal_refractive_indices": [2.426, 2.443, 2.443], "birefringence": 0.016, "reflectance_below_the_gap": 0.175, "electronic_polarisability_Å3_per_formula_unit": 16.3, "electronic_permittivity_tensor": [[5.97, 0, 0], [0, 5.97, 0], [0, 0, 5.89]], "born_charges_e": [{"site": "Mg", "mean": 1.9, "tensor": [[2.0, 0.03, 0], [-0.03, 2.0, 0], [0, 0, 1.72]]}, {"site": "Be", "mean": 1.61, "tensor": [[1.55, -0.03, 0], [0.03, 1.55, 0], [0, 0, 1.72]]}, {"site": "Te", "mean": -1.75, "tensor": [[-1.74, 0, 0], [0, -1.81, 0.21], [0, 0.16, -1.72]]}]}, "structure": {"cell": {"a": 6.129, "c": 11.684}, "sites": [["Mg", "4a", 0, 0, 0], ["Be", "4b", 0, 0, 0.5], ["Te", "8d", 0.294, 0.25, 0.125]], "relaxed_in": "r²SCAN+rVV10", "starting_structure": "a calculated one, made by putting other elements into a structure from the Materials Project or the Crystallography Open Database and relaxing it with the learned potential PET-OMat"}, "ground_state": {"method": "r²SCAN+rVV10", "program": "dft", "energy_above_hull_meV_per_atom": 38, "magnetic_order": "none"}, "run_times": {"this_property": ["HSE06 single point (8 atoms, 3×3×3 k-mesh): 12 s on 16 vCPUs (AMD EPYC).", "HSE06 DFPT permittivity and Born charges with their ground state (8 atoms, 3×3×3 k-mesh, 4×4×4 k-mesh for the field's response in a reduced basis, 8×8×8 k-mesh for the sum of the electric susceptibility, 2×2×2 k-mesh for the exact exchange in that response): 6.7 min on 32 vCPUs (AMD EPYC).", "Together these used 3.6 vCPU-hours."]}}